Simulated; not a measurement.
{"formula": "BaAuAs", "space_group": "P-6m2", "property": "band gap", "method": {"name": "HSE06, without phonons or spin–orbit coupling, but for the values that name the coupling", "program": "dft", "known_error": "In our tests HSE06 closed several narrow gaps, of up to 0.3 eV, and an optical one of 0.75 eV. A zero can also be false where the real crystal has a lower symmetry."}, "caution": "The crystal's structure or ground state is in some doubt; see the notes after the results.", "structure": {"cell": {"a": 4.527, "c": 4.575}, "sites": [["Ba", "1a", 0, 0, 0], ["Au", "1d", "1/3", "2/3", 0.5], ["As", "1f", "2/3", "1/3", 0.5]], "relaxed_in": "r²SCAN+rVV10", "starting_structure": "a calculated one from the Alexandria database"}, "values": {"band_gap_eV": 0.0, "band_gap_with_spin_orbit_eV": 0.0}, "ground_state": {"method": "r²SCAN+rVV10", "program": "dft", "energy_above_hull_meV_per_atom": 14, "band_gap_eV": 0.0, "band_gap_with_spin_orbit_eV": 0.0, "magnetic_order": "none"}, "notes_on_the_results": {"notes": ["When HSE06 is made self-consistent with spin–orbit coupling, there is still no gap.", "The remaining notes are on the crystal's structure and ground state.", "The crystal lies 14 meV per atom above another structure of this formula, one from the Materials Project in space group P6_3/mmc."]}, "run_times": {"this_property": ["HSE06 single point with band energies (3 atoms, 6×6×6 k-mesh, bands at 3 k-points): 19 s on 16 vCPUs (AMD EPYC).", "r²SCAN+SOC single point with band energies (3 atoms, 448 k-points, with a search for the band edges over many further k-points): 17 s on 4 vCPUs (AMD EPYC).", "HSE06+SOC single point with band energies (3 atoms, 6×6×6 k-mesh, bands at 2 k-points): 75 s on 16 vCPUs (AMD EPYC).", "r²SCAN single point, 2 runs (3 atoms): 4 s (5×5×5 k-mesh) and 19 s (15×15×15 k-mesh) on 4 vCPUs (AMD EPYC).", "r²SCAN single point with band energies (3 atoms, 9×9×9 k-mesh, bands at 228 k-points): 10 s on 4 vCPUs (AMD EPYC).", "Together these used 28 vCPU-minutes."]}}